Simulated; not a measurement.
{"formula": "SrSc2S4", "space_group": "Pnma", "property": "band gap under pressure", "method": {"name": "r²SCAN, from cells of slightly less and more volume with the shape and atoms relaxed, at 0 K", "program": "dft", "known_error": "In our tests of r²SCAN on nine mostly stiff crystals without moments, the gap's dE/d ln V was on average 1.0 eV from the measured one and its dE/dP 7 meV per GPa, though a soft crystal's error per GPa can be many times that."}, "notes": ["The remaining notes are on the crystal's structure and ground state.", "The gap in r²SCAN is typically 20 to 30% too narrow, by our tests."], "structure": {"cell": {"a": 11.692, "b": 3.793, "c": 13.707}, "sites": [["Sr", "4c", 0.2392, 0.25, 0.1661], ["Sc", "4c", 0.0598, 0.25, 0.3903], ["Sc", "4c", 0.0811, 0.25, 0.9014], ["S", "4c", 0.0863, 0.25, 0.5747], ["S", "4c", 0.2964, 0.25, 0.8398], ["S", "4c", 0.3777, 0.25, 0.5269], ["S", "4c", 0.4721, 0.25, 0.2844]], "relaxed_in": "r²SCAN", "starting_structure": "a measured one from the Crystallography Open Database"}, "values": {"gap_slope_with_pressure_meV_per_GPa": -32.5, "gap_slope_with_log_volume_eV": 2.43, "least_direct_gap_slope_with_log_volume_eV": 2.43, "hydrostatic_bulk_modulus_GPa": 75.0}, "ground_state": {"method": "r²SCAN", "program": "dft", "energy_above_hull_meV_per_atom": 0, "band_gap_eV": 1.72, "magnetic_order": "none"}, "notes_on_the_results": {"notes": ["With 2% less and more volume (steps of 0.02 in ln V), and the shape and atoms relaxed, the pressure changes by +1.56 and −1.44 GPa, which is a bulk modulus of 75.0 GPa. Each 1% of volume changes a by 0.40%, b by 0.32% and c by 0.29%.", "The r²SCAN gap changes by −50 meV when squeezed and by +47 meV when stretched, so dE/d ln V is 2.43 eV and dE/dP is −32.5 meV per GPa.", "The gap stays direct, so the least direct gap has nearly the same slope."]}, "run_times": {"this_property": ["r²SCAN relaxation in a fixed cell, 6 runs (28 atoms, 64 k-points): from 17 s (1 step) to 65 s (3 steps) on 16 vCPUs, summing to 3.6 min.", "r²SCAN single point with band energies, 3 runs (28 atoms, 20 k-points): from 8 s (bands at 14 k-points) to 15 s (bands at 24 k-points) on 16 vCPUs (AMD EPYC), summing to 35 s.", "Together these used 66 vCPU-minutes."]}}